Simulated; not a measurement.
{"formula": "LaRu4Sb12", "space_group": "Im-3", "property": "relaxed structure and ground state", "method": {"name": "SCAN", "program": "VASP 6.6.1", "in_general": "The crystal is relaxed with density functional theory in VASP, a plane-wave PAW code, using SCAN, a meta-GGA functional, with spin. DFT starts from a learned potential's guess (PET-MAD or PET-OMat) where that lies near the starting structure, and from the starting structure too where the guess goes far. A few collinear magnetic orders are tried wherever a moment survives, and the relaxation keeps the starting symmetry unless such an order lowers it. All this is at 0 K, for perfectly ordered crystals, without zero-point energy, spin–orbit coupling, a Hubbard U or long-range dispersion forces. VASP gives the energies, forces and stresses, and our own optimiser moves the atoms and the cell, with the stress corrected for the finite cutoff."}, "values": {"volume_Å3_per_atom": 23.54, "density_g_per_cm3": 8.32, "formation_energy_eV_per_atom": -0.439, "band_gap_eV": 0.0, "magnetic_order": "none"}, "structure": {"cell": {"a": 9.285}, "sites": [["La", "2a", 0, 0, 0], ["Ru", "8c", 0.25, 0.25, 0.25], ["Sb", "24g", 0, 0.1589, 0.34]], "relaxed_in": "SCAN", "starting_structure": "a calculated one from the Materials Project", "before_relaxation": {"space_group": "Im-3", "cell": {"a": 9.337}, "sites": [["La", "2a", 0, 0, 0], ["Ru", "8c", 0.25, 0.25, 0.25], ["Sb", "24g", 0, 0.1586, 0.3412]]}}, "notes_on_the_results": {"notes": ["Relaxed LaRu₄Sb₁₂: space group Im-3, 17 atoms in the primitive cell, 23.54 Å³ per atom, 8.32 g/cm³", "Neighbours: La has 12 Sb at 3.48 Å [distorted icosahedron]. Ru has 6 Sb at 2.61 Å [octahedron, angles 84 to 96°]. Sb has 2 Ru at 2.61 Å (126° apart), 2 Sb at 2.95 and 2.97 Å and 1 La at 3.48 Å.", "Formation energy: −0.439 eV per atom, from double hcp La (space group P6_3/mmc), hcp Ru (space group P6_3/mmc) and rhombohedral Sb (space group R-3m).", "Magnetism: no moments survive from a start with parallel spins.", "Band gap (SCAN): none, so it is a metal. Its Fermi level lies about 0.8 eV below a gap of about 0.3 eV, with 1 hole between them for every 17 atoms. The density of states at the Fermi level, averaged over about 0.1 eV, is 0.50 per eV per atom."]}, "run_times": {"this_calculation": ["VASP, SCAN single point (17 atoms, 3×3×3 k-mesh, spin-polarised, light settings): 15 min on 4 vCPUs (Intel Xeon).", "VASP, SCAN single point (17 atoms, 5×5×5 k-mesh): 12 min on 16 vCPUs (AMD EPYC).", "The learned potential PET-OMat, finite-difference Hessian to precondition DFT's relaxation (17 atoms): 11 s on 4 vCPUs (AMD EPYC).", "VASP, SCAN relaxation (17 atoms, 4×4×4 k-mesh, 4 steps): 19 min on 16 vCPUs (AMD EPYC).", "VASP, SCAN single point with band energies (17 atoms, 5×5×5 k-mesh, bands at 23 k-points): 13 min on 16 vCPUs (AMD EPYC).", "Together these used 13 vCPU-hours."]}}